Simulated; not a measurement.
{"material": "amorphous SiO₂/largely crystalline HfO₂ with an oxide layer of 75% Nb and 25% Sr", "family": "dipole layers between amorphous silica and largely crystalline hafnia", "design": {"dopant": "Sr", "codopant": "Nb", "share": 75}, "added_cations_1e14_per_cm2": {"Nb": 5.44, "Sr": 1.81}, "method": "Learned potentials made this structure. NEP89 quenched the two films, and PET-MAD relaxed them, and then, with every mass set to 25 u, melted the middle of the stack at 5000 K, held it at 3200 K for 4.5 ps, cooled it to 1400 K in 9 ps and then to 100 K, and relaxed it. r²SCAN at 500 eV (PAW, Γ point, dipole correction) then relaxed it for up to 12 steps, towards 0.12 eV/Å. Atoms tagged 0 stayed where the potentials put them, and those tagged 2 moved as one body. The undoped stacks' and crystalline oxides' values were calculated beforehand in the DFT code, with the same PAW files. A threshold shift is the vacuum step of a blank, which is the same stack with a layer of HfO₂, less this stack's.", "check_against_measurements": "This method missed its check: for six elements, differences between mean shifts were 0.32 V off, where 0.25 was allowed and predicting no change gives 0.44. That supports a large change's direction, and not its size. The other quantities are unchecked. No measured shift was compared for Nb. Measured with Sr alone, in other stacks: the most negative of five caps of unknown dose (Kirsch et al., Applied Physics Letters, 2008), whose shifts were 0.25 to 0.6 V in size (Sivasubramani et al., VLSI Symposium 2007).", "limits": "There is no silicon channel, gate metal or fixed charge, and the layer was put at the interface by hand. The potentials have no explicit long-range electrostatics. PET-MAD's energies favour large dipoles more than r²SCAN's do, so it probably exaggerates differences between layers. The slab's free faces can set its gap. The melt's height is fixed by an assumed volume for each oxide, which the added thickness mostly repeats.", "note": "This is one small glass. Its step scatters from glass to glass by 0.6 to 1.2 V, depending on the layer, so only the mean of many is a prediction. A state's shares are as the DFT code divides it among the atoms, and another division would give other shares.", "zero_of_the_shifts": "The blank only adds HfO₂ to HfO₂, which should shift nothing, yet its vacuum step lies 0.26 ± 0.05 V from that of the stack with no layer, for an unknown cause. So the zero of these shifts is unsure by about that much, and those from the blank were mostly more negative than the measured ones.", "threshold_shift_of_all_cells_V": {"mean": -0.516, "standard_error": 0.071, "cells": 128, "mean_from_the_stack_with_no_layer": -0.252}, "r2SCAN": {"vacuum_step_hafnia_less_silica_eV": -0.976, "slab_gap_eV": 2.845, "highest_filled_state_shares": {"Si": 0.05, "O": 0.92, "Hf": 0.0, "Nb": 0.01, "Sr": 0.01}, "lowest_empty_state_shares": {"Si": 0.02, "O": 0.33, "Hf": 0.02, "Nb": 0.64, "Sr": 0.0}, "threshold_shift_V": -0.184, "largest_force_left_eV_per_angstrom": 0.073, "dopants": {"Nb": {"effective_coordination_number": 4.55, "oxygen_bond_angstrom": 1.909, "share_of_its_oxygens_on_Si": 0.26, "share_of_its_oxygens_on_Hf": 0.56}, "Sr": {"effective_coordination_number": 6.3, "oxygen_bond_angstrom": 2.565, "share_of_its_oxygens_on_Si": 0.46, "share_of_its_oxygens_on_Hf": 0.31}}, "Si_O_Si_bridges": 43, "oxygens_on_one_Si": 10, "O_O_bonds": 0}, "structure_from_the_learned_potentials": {"cell_angstrom": [10.5, 10.5, 30.0], "elements": "Si Si O O Si O Si O Si Si O O O O O O Si O O Si O O Si O O O O O Si O O O O Si O O Si Si O O Si O Si Si O O Si Si O O O O O O Si O O O O O O O Si O O Si O Si Si O O Si O O O O O O Hf O Hf O O O Hf O O O O O O O Hf O O Hf O O O Hf O Hf Hf Hf Hf O Hf O Hf Hf O Hf O O O O O Hf O O Hf Hf O O Hf Hf O O O O O O O O O Hf Hf O O O Hf O Hf Hf Nb O O O Sr O O Nb Sr O Nb O O Nb O O O O Nb O O O O Nb O", "tags": "0101000011100001110111100100111111100110000111000101011000111001111011102221111221112111112212221111212212212112212121122121211112111222112111121111111111111111111111111", "positions_angstrom": [[4.026, 0.804, 6.219], [8.246, 5.005, 13.688], [7.85, 9.579, 5.373], [7.652, 6.549, 10.3], [6.425, 9.243, 6.131], [7.815, 1.216, 8.587], [9.622, 6.257, 6.048], [5.628, 2.714, 8.867], [4.826, 8.098, 10.52], [2.738, 2.59, 10.695], [2.035, 5.603, 11.938], [0.784, 2.546, 5.528], [5.471, 4.987, 5.58], [0.204, 5.222, 5.348], [9.85, 6.064, 7.667], [5.546, 7.673, 9.172], [6.991, 2.186, 9.621], [1.799, 9.915, 9.588], [6.724, 6.075, 7.64], [6.48, 6.353, 9.182], [10.252, 4.5, 9.844], [3.623, 3.838, 10.259], [9.344, 3.698, 10.962], [9.876, 7.841, 5.702], [8.093, 5.905, 5.539], [4.534, 9.671, 10.53], [2.8, 4.302, 5.468], [1.184, 4.244, 7.541], [7.36, 7.112, 11.816], [9.877, 2.376, 11.723], [1.673, 6.135, 9.182], [2.102, 1.983, 9.341], [5.471, 2.654, 13.279], [4.73, 4.027, 9.136], [5.638, 5.152, 9.815], [3.598, 0.368, 7.753], [8.024, 10.09, 8.497], [1.981, 6.56, 10.726], [5.827, 7.732, 11.781], [4.524, 2.376, 6.063], [1.084, 0.961, 5.832], [5.212, 10.276, 5.747], [9.383, 9.387, 5.943], [8.822, 9.609, 11.521], [9.008, 4.626, 12.301], [6.476, 1.454, 10.989], [1.238, 4.073, 5.929], [2.177, 0.593, 8.542], [4.113, 4.438, 7.72], [4.895, 10.358, 12.989], [6.049, 7.687, 5.732], [3.47, 7.302, 10.759], [2.629, 0.649, 5.351], [8.262, 9.565, 9.997], [5.693, 3.556, 14.612], [6.734, 9.429, 7.733], [9.28, 9.691, 7.548], [1.032, 0.646, 7.419], [7.972, 3.372, 10.114], [1.752, 3.063, 11.814], [0.911, 7.796, 10.911], [10.432, 10.447, 5.25], [4.257, 4.004, 6.163], [7.992, 0.064, 12.496], [7.251, 6.173, 13.13], [1.238, 9.341, 10.984], [10.394, 10.023, 11.584], [0.467, 5.274, 8.561], [3.806, 10.421, 11.766], [8.567, 8.131, 12.121], [3.66, 1.43, 11.331], [6.55, 6.152, 6.046], [5.454, 9.859, 23.938], [7.919, 8.44, 22.595], [2.904, 9.983, 24.051], [2.675, 8.09, 18.146], [8.195, 0.02, 17.44], [7.671, 4.638, 18.815], [8.926, 4.442, 17.227], [10.427, 10.011, 24.094], [9.755, 1.436, 23.741], [8.11, 6.406, 17.066], [0.252, 8.271, 22.104], [5.191, 7.2, 17.02], [9.522, 4.774, 23.608], [0.21, 7.213, 16.558], [0.088, 9.048, 18.326], [3.459, 8.41, 15.015], [2.574, 4.903, 18.464], [9.879, 3.665, 19.048], [3.015, 6.64, 23.979], [7.943, 4.588, 22.424], [4.638, 1.324, 20.183], [0.519, 3.099, 23.888], [8.388, 6.466, 24.069], [6.675, 10.044, 22.368], [2.999, 1.413, 18.862], [4.491, 3.193, 20.467], [5.564, 1.565, 18.416], [3.889, 5.02, 20.095], [5.483, 1.384, 22.132], [3.617, 8.287, 20.179], [4.158, 8.322, 23.49], [1.848, 3.095, 22.362], [9.042, 8.349, 17.194], [2.671, 8.35, 22.075], [1.56, 10.046, 22.445], [4.765, 4.875, 14.772], [4.21, 1.136, 23.742], [1.3, 3.115, 18.502], [2.26, 6.621, 20.293], [9.58, 8.115, 23.646], [0.328, 6.526, 23.95], [5.125, 8.616, 21.722], [2.749, 4.888, 22.134], [0.433, 4.717, 17.109], [5.736, 1.826, 24.75], [6.572, 6.363, 18.563], [6.634, 0.127, 20.392], [8.606, 3.046, 24.45], [6.884, 6.414, 22.552], [9.082, 5.1, 20.283], [7.994, 0.956, 23.02], [1.727, 3.289, 20.384], [4.278, 5.023, 23.644], [6.531, 10.145, 18.466], [5.238, 5.272, 21.913], [0.265, 1.23, 22.11], [7.51, 6.435, 20.567], [3.434, 3.1, 23.813], [0.497, 1.248, 18.147], [0.031, 5.003, 21.874], [5.092, 4.821, 18.258], [5.507, 6.852, 23.926], [2.688, 1.232, 22.221], [1.642, 6.55, 22.381], [4.069, 1.369, 17.065], [4.539, 9.702, 19.134], [5.966, 4.379, 24.43], [7.335, 8.319, 18.481], [3.901, 4.593, 16.686], [1.071, 7.091, 13.979], [1.281, 6.506, 18.218], [6.796, 2.893, 23.51], [4.035, 8.586, 16.699], [9.337, 9.494, 15.548], [8.588, 2.604, 16.556], [10.117, 6.406, 19.278], [3.643, 6.515, 13.387], [2.586, 10.328, 16.813], [5.204, 2.795, 15.977], [6.367, 1.021, 12.84], [1.146, 9.538, 14.562], [1.994, 9.86, 20.293], [0.722, 2.48, 13.3], [9.887, 1.443, 14.455], [2.522, 5.931, 16.032], [8.601, 0.914, 15.698], [7.265, 3.953, 14.459], [2.416, 9.635, 12.115], [2.761, 2.939, 16.819], [7.033, 0.974, 14.68], [1.503, 10.264, 18.479], [1.902, 1.246, 13.795], [9.283, 5.327, 14.898], [4.868, 6.799, 19.759], [1.047, 4.039, 14.33], [0.76, 5.797, 15.147], [5.248, 10.103, 16.647]]}, "structure_after_r2SCAN": {"cell_angstrom": [10.5, 10.5, 30.0], "elements": "Si Si O O Si O Si O Si Si O O O O O O Si O O Si O O Si O O O O O Si O O O O Si O O Si Si O O Si O Si Si O O Si Si O O O O O O Si O O O O O O O Si O O Si O Si Si O O Si O O O O O O Hf O Hf O O O Hf O O O O O O O Hf O O Hf O O O Hf O Hf Hf Hf Hf O Hf O Hf Hf O Hf O O O O O Hf O O Hf Hf O O Hf Hf O O O O O O O O O Hf Hf O O O Hf O Hf Hf Nb O O O Sr O O Nb Sr O Nb O O Nb O O O O Nb O O O O Nb O", "tags": "0101000011100001110111100100111111100110000111000101011000111001111011102221111221112111112212221111212212212112212121122121211112111222112111121111111111111111111111111", "positions_angstrom": [[4.026, 0.804, 6.219], [8.087, 5.172, 13.59], [7.85, 9.579, 5.373], [7.578, 6.696, 10.239], [6.425, 9.243, 6.131], [7.815, 1.216, 8.587], [9.622, 6.257, 6.048], [5.628, 2.714, 8.867], [4.745, 8.233, 10.406], [2.677, 2.657, 10.669], [2.08, 5.72, 11.965], [0.784, 2.546, 5.528], [5.471, 4.987, 5.58], [0.204, 5.222, 5.348], [9.85, 6.064, 7.667], [5.416, 7.697, 9.069], [6.995, 2.204, 9.593], [1.751, 9.937, 9.586], [6.724, 6.075, 7.64], [6.404, 6.413, 9.151], [10.225, 4.535, 9.838], [3.613, 3.865, 10.243], [9.265, 3.787, 10.943], [9.876, 7.841, 5.702], [8.093, 5.905, 5.539], [4.438, 9.806, 10.435], [2.8, 4.302, 5.468], [1.184, 4.244, 7.541], [7.27, 7.26, 11.743], [9.746, 2.489, 11.775], [1.668, 6.133, 9.192], [2.107, 1.997, 9.311], [5.405, 2.789, 13.134], [4.736, 4.033, 9.136], [5.622, 5.186, 9.808], [3.598, 0.368, 7.753], [8.024, 10.09, 8.497], [1.954, 6.624, 10.716], [5.774, 7.944, 11.658], [4.524, 2.376, 6.063], [1.084, 0.961, 5.832], [5.212, 10.276, 5.747], [9.383, 9.387, 5.943], [8.784, 9.683, 11.542], [8.859, 4.777, 12.214], [6.463, 1.474, 10.948], [1.238, 4.073, 5.929], [2.177, 0.593, 8.542], [4.113, 4.438, 7.72], [4.868, 10.422, 12.932], [6.049, 7.687, 5.732], [3.401, 7.442, 10.699], [2.629, 0.649, 5.351], [8.251, 9.604, 10.01], [5.535, 3.742, 14.445], [6.734, 9.429, 7.733], [9.28, 9.691, 7.548], [1.032, 0.646, 7.419], [7.941, 3.423, 10.05], [1.612, 3.186, 11.687], [0.848, 7.834, 10.872], [10.432, 10.447, 5.25], [4.257, 4.004, 6.163], [7.958, 0.14, 12.517], [7.059, 6.303, 13.028], [1.194, 9.372, 10.985], [10.367, 10.079, 11.609], [0.467, 5.274, 8.561], [3.754, 10.499, 11.737], [8.514, 8.203, 12.131], [3.564, 1.519, 11.382], [6.55, 6.152, 6.046], [5.2, 10.193, 23.749], [7.666, 8.774, 22.406], [2.651, 10.317, 23.862], [2.446, 8.382, 17.975], [8.056, 0.323, 17.374], [7.451, 4.928, 18.628], [8.745, 4.76, 17.058], [10.174, 10.344, 23.905], [9.502, 1.77, 23.552], [7.88, 6.693, 16.88], [-0.005, 8.598, 21.916], [4.971, 7.463, 16.806], [9.269, 5.108, 23.419], [0.024, 7.495, 16.383], [-0.106, 9.334, 18.169], [3.227, 8.744, 14.896], [2.371, 5.227, 18.251], [9.689, 3.996, 18.886], [2.762, 6.974, 23.79], [7.69, 4.922, 22.235], [4.398, 1.644, 19.992], [0.266, 3.433, 23.699], [8.135, 6.8, 23.88], [6.422, 10.378, 22.179], [2.759, 1.712, 18.685], [4.299, 3.514, 20.258], [5.327, 1.858, 18.231], [3.628, 5.311, 19.91], [5.23, 1.718, 21.943], [3.382, 8.589, 19.991], [3.905, 8.656, 23.3], [1.595, 3.429, 22.173], [8.832, 8.602, 17.066], [2.418, 8.683, 21.886], [1.307, 10.38, 22.256], [4.624, 5.076, 14.573], [3.957, 1.47, 23.553], [1.097, 3.42, 18.31], [1.986, 6.941, 20.108], [9.327, 8.449, 23.457], [0.075, 6.86, 23.761], [4.881, 8.935, 21.536], [2.496, 5.222, 21.946], [0.255, 5.03, 16.944], [5.483, 2.16, 24.561], [6.337, 6.648, 18.378], [6.369, 0.433, 20.21], [8.353, 3.38, 24.261], [6.631, 6.748, 22.363], [8.828, 5.398, 20.104], [7.741, 1.29, 22.831], [1.562, 3.642, 20.184], [4.025, 5.357, 23.454], [6.326, 10.466, 18.284], [4.99, 5.588, 21.732], [0.007, 1.582, 21.916], [7.26, 6.746, 20.373], [3.182, 3.434, 23.624], [0.271, 1.554, 17.932], [-0.215, 5.318, 21.685], [4.878, 5.109, 18.062], [5.254, 7.186, 23.737], [2.435, 1.565, 22.032], [1.389, 6.884, 22.192], [3.839, 1.642, 16.876], [4.297, 9.984, 18.911], [5.714, 4.713, 24.241], [7.064, 8.615, 18.274], [3.712, 4.864, 16.485], [0.855, 7.377, 13.795], [1.039, 6.806, 18.064], [6.543, 3.227, 23.321], [3.834, 8.88, 16.566], [9.114, 9.726, 15.445], [8.478, 2.896, 16.435], [9.824, 6.72, 19.061], [3.596, 6.862, 13.348], [2.364, 10.624, 16.65], [4.986, 3.007, 15.795], [6.32, 1.125, 12.802], [0.936, 9.811, 14.467], [1.768, 10.199, 20.123], [0.674, 2.672, 13.264], [9.895, 1.606, 14.458], [2.374, 6.206, 15.777], [8.523, 1.182, 15.652], [7.118, 4.137, 14.389], [2.38, 9.687, 12.106], [2.552, 3.232, 16.653], [6.965, 1.221, 14.622], [1.285, 10.579, 18.306], [1.904, 1.482, 13.747], [9.118, 5.558, 14.781], [4.609, 7.09, 19.568], [0.91, 4.28, 14.22], [0.597, 6.075, 14.96], [5.056, 10.392, 16.477]]}, "run_times": ["melt and quench of 2 cells with the learned potential PET-MAD, 64 runs (169 atoms): 2,205 to 4,944 s each on 4 vCPUs (AMD EPYC, Intel Xeon).", "r²SCAN relaxation, 128 runs (169 atoms): 111 to 1,099 s each on 16 vCPUs (AMD EPYC, Intel Xeon).", "HSE06 single point, 4 runs (169 atoms): 455 to 618 s each on 16 vCPUs (AMD EPYC)."]}